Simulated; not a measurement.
{"formula": "La3YSe4", "space_group": "Cmmm", "property": "relaxed structure and formation energy", "method": {"name": "r²SCAN+rVV10", "program": "dft"}, "notes": ["A learned potential took the relaxation's first steps, and DFT finished it. No distortion of lower symmetry was looked for, except any that an order of spins or orbitals brings, so the crystal may be unstable against one.", "The hull is built from a list of measured and predicted phases of these elements, in the same method. Most of those were relaxed by a learned potential and then loosely by DFT, which in a few left the potential's cell as it was.", "In our tests the cohesive energies of 22 transition metals missed by 0.4 eV per atom on average, and a compound carries its elements' errors in proportion.", "The states at the Fermi level are averaged over about 0.1 eV.", "A label such as La1 counts that element's sites, in the structure's order.", "The formation energy is relative to double hcp La, hcp Y (ferromagnetic in r²SCAN+rVV10, unlike the real metal; the moments lower that metal by about 40 meV per Y atom) and trigonal Se.", "Our list of phases has no other structure of this formula, so none was compared."], "values": {"formation_energy_eV_per_atom": -2.208, "energy_above_hull_meV_per_atom": 11, "cohesive_energy_eV_per_atom": 5.69, "band_gap_eV": 0.0, "states_at_fermi_level_per_eV_per_atom": 0.57, "unenhanced_sommerfeld_coefficient_mJ_per_K2_per_mol_of_atoms": 1.35, "density_g_per_cm3": 6.32, "volume_Å3_per_atom": 26.98, "magnetic_order": "none", "dimensions_of_bonding": 3, "is_polar": false, "nearest_neighbours_Å": {"Y–Se": 2.91, "La–Se": 3.0}, "neighbours": {"La1": "6 Se (4 at 3.08 and 2 at 3.09 Å) [LaSe₆ octahedron, angles 87 to 93°]", "La2": "6 Se at 3.00 Å [LaSe₆ octahedron, angles 87 to 93°]", "Y": "6 Se (2 at 2.91 and 4 at 2.92 Å) [YSe₆ octahedron]", "Se1": "2 Y at 2.92 Å and 4 La (2 at 3.00 and 2 at 3.08 Å)", "Se2": "1 Y at 2.91 Å and 5 La (4 at 3.00 and 1 at 3.09 Å)"}, "lowest_mixture_of_other_formulas": [{"formula": "LaSe", "space_group": "Fm-3m", "share_of_atoms": 0.5, "formation_energy_eV_per_atom": -2.274, "structure_is_from": "the Materials Project"}, {"formula": "LaYSe2", "space_group": "R-3m", "share_of_atoms": 0.5, "formation_energy_eV_per_atom": -2.164, "structure_is_by_analogy": true}], "energy_above_that_mixture_meV_per_atom": 11}, "structure": {"cell": {"a": 8.504, "b": 12.006, "c": 4.227}, "sites": [["La", "2a", 0, 0, 0], ["La", "4f", 0.25, 0.25, 0.5], ["Y", "2b", 0.5, 0, 0], ["Se", "4h", 0.2639, 0, 0.5], ["Se", "4i", 0, 0.2573, 0]], "relaxed_in": "r²SCAN+rVV10", "before_relaxation": {"source": "a calculated one from the Alexandria database", "space_group": "Cmmm", "cell": {"a": 8.579, "b": 12.052, "c": 4.225}, "sites": [["La", "2a", 0, 0, 0], ["La", "4f", 0.25, 0.25, 0.5], ["Y", "2b", 0.5, 0, 0], ["Se", "4h", 0.2626, 0, 0.5], ["Se", "4i", 0, 0.2564, 0]]}}, "notes_on_the_results": {"notes": ["Through its 6 Se, La1 shares edges with 10 La and 2 Y, and corners with 6 Y. Through its 6 Se, La2 shares edges with 8 La and 4 Y, and corners with 6 La (La–Se–La 175 to 177°). Through its 6 Se, Y shares edges with 10 La and 2 Y, and corners with 6 La.", "The relaxed crystal is itself among the listed phases, one from Alexandria.", "No lower state came from starting with parallel or opposed spins."], "on_the_method": {"known_error": "On compounds with a large volume per atom in our tests, it missed measured formation enthalpies by 0.06 eV per atom and volumes by 1.7% on average. Its competing phases and elements may have used any of our builds. Put on one zero, their energies agreed within 0.13 meV per atom in nine of ten, but about one magnetic run in fifty ended in another state."}}, "run_times": {"relaxation_and_ground_state": ["The learned potential PET-MAD, first guess at the structure, which DFT may not use (8 atoms): 10 s on 4 vCPUs (Intel Xeon).", "r²SCAN+rVV10 single point, 7 runs (8 atoms): from 10 s (54 k-points, spin-polarised) to 20 s (144 k-points, spin-polarised, light settings) on 4 vCPUs (AMD EPYC), summing to 1.9 min.", "r²SCAN+rVV10 single point, 4 runs (spin-polarised, light settings): from 7 s (8 atoms, 144 k-points) to 19 s (16 atoms, 72 k-points) on 16 vCPUs (AMD EPYC), summing to 54 s.", "r²SCAN+rVV10 relaxation (8 atoms, 180 k-points, 4 steps): 10 s on 16 vCPUs (AMD EPYC).", "r²SCAN+rVV10 single point with band energies (8 atoms, 224 k-points, bands at 188 k-points): 10 s on 16 vCPUs (AMD EPYC).", "Together these used 28 vCPU-minutes."]}}